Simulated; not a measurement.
{"formula": "Ca2Ir5InSi2", "space_group": "P4/mbm", "property": "optical response and colour of a metal", "method": {"name": "r²SCAN", "program": "dft", "known_error": "In our tests on 21 metals, its reflectance near 633 nm missed the measured one by 4 percentage points in the median, but by 19 to 28 in copper, TiN and AuAl₂, and in an earlier test by 38 in VN."}, "notes": ["The spectrum is that of independent particles, without local fields or spin–orbit coupling. The free electrons' damping isn't calculated, but taken as 0.1 eV. The transitions between bands are smeared by 0.1 eV, and their lifetimes, which would smooth peaks and dips, are left out.", "A reflectance is a flat surface's at normal incidence, and the colour is that of its mirror reflection in daylight. They and ε are means over polarisations. The film is free-standing and has that mean ε, and the sunlight is AM1.5G. The sphere is far smaller than the wavelength, and a value for a range is a mean over photon energy.", "The lowest plasmon is taken as the first energy at which ε₁ rises through zero with an ε₂ under 2, or under 5 if that zero is sharp. The strongest peak of energy loss can lie far higher. Over 8 eV ε₁ often grazes zero, so the plasmon can be many eV wide, and another zero could have counted. Its energy hasn't been tested against measurement."], "values": {"unscreened_plasma_energy_of_free_electrons_eV": 3.73, "least_unscreened_plasma_energy_over_polarisations_eV": 2.77, "polarisation_of_plasmon_and_onset": "along c", "lowest_plasmon_eV": 18.21, "interband_onset_eV": null, "reflectance_percent": {"450 nm": 46, "550 nm": 59, "633 nm": 60, "650 nm": 61}, "permittivity_at_633_nm": {"ε1": -1.9, "ε2": 18}, "interband_ε2": {"0.5 eV": 58, "0.75 eV": 47, "1 eV": 42, "1.25 eV": 27, "1.5 eV": 21, "2 eV": 18, "3 eV": 11, "5 eV": 8.0}, "plasmonic_quality_−ε1/ε2_at_633_nm": 0.1, "colour_CIELAB": {"L*": 81, "a*": -2, "b*": 12, "C*": 12}, "sunlight_absorbed_by_an_opaque_piece_percent": 42, "daylight_through_a_10_nm_film_percent": 28, "width_of_hyperbolic_range_eV": 0.0, "absorption_of_a_small_sphere_in_water_um2_per_um3": {"400 to 700 nm": 20, "700 to 1350 nm": 4.6}, "mean_interband_ε2_from_800_to_2500_nm": 38}, "structure": {"cell": {"a": 9.883, "c": 3.404}, "sites": [["Ca", "4g", 0.1749, 0.6749, 0], ["Ir", "2c", 0, 0.5, 0.5], ["Ir", "8j", 0.0687, 0.2172, 0.5], ["In", "2a", 0, 0, 0], ["Si", "4g", 0.3759, 0.8759, 0]], "relaxed_in": "r²SCAN", "starting_structure": "a calculated one from the Alexandria database"}, "ground_state": {"method": "r²SCAN", "program": "dft", "energy_above_hull_meV_per_atom": 86, "magnetic_order": "none"}, "notes_on_the_results": {"notes": ["The free electrons' plasma energy is 3.73 eV (2.8 across c and 5.1 along c). The plasmon is given for light polarised along c, where the crystal conducts best. That polarisation's ε₁ first rises through zero at 3.10 eV, but with an ε₂ of 6.5 that is too damped to count as a plasmon. The lowest zero that is sharp, or has little loss, is the plasmon at 18.21 eV.", "Up to 8 eV, the mean ε₂ of the transitions between bands has a local peak of 8.8 at 4.7 eV. For light polarised along c, the ε₂ of the transitions between bands is already over 1 at 0.3 eV, the lowest energy that is looked at, so no onset is given. A clear window, in which it stays under 1 just above the plasmon, is looked for only where the plasmon lies under 5 eV.", "At 633 nm, by axis, ε is 4.5 + 22i across c and −15 + 10i along c. Depending on the polarisation, it reflects 53% across c and 76% along c, a contrast of 23 points.", "The absorption of a small sphere of it in water has no strong, clear peak between 0.5 and 5 eV, but rises to 46 μm² per μm³ by 5 eV. The sphere's plasmon needs ε₁ near −3.5 and a small ε₂.", "From 1.04 eV to 2.20 eV, ε₁ is negative for one polarisation and positive for another, and that is the widest of several such stretches. But to count as hyperbolic it has to be larger in size than ε₂ in both, and no such range is 0.05 eV wide. Within that stretch it comes nearest at 1.66 eV, where ε is 8.2 + 20i across c and −24 + 17i along c."]}, "run_times": {"this_property": ["r²SCAN single point with independent-particle optics (20 atoms, 224 k-points, 112-point k-mesh for the optics, 299 bands, k·p interpolation between the k-points): 7.5 min on 4 vCPUs (Intel Xeon)."]}}